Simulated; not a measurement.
{"formula": "MnCoAl5", "space_group": "P4/mmm", "property": "orbital make-up of the electronic states", "method": {"name": "r²SCAN, with Löwdin's projections of the states", "program": "our DFT code", "known_error": "In our tests on 61 crystals, our DFT code and VASP agreed within 0.05 eV on a centre and 1 point on a share nine times in ten, but another choice of orbitals often changes a share by 10 to 60% of itself, and typically moves a centre by 0.1 eV, or by 0.3 for an early metal's d and 0.7 for a metal's p."}, "notes": ["Our DFT code projects the states on free atoms' orbitals, made orthogonal by Löwdin's method, and our own script averages over energy, so counts and shares are approximate.", "A shell's centre is the mean energy of the middle 80% of its filled states, over all its element's atoms, and its marks are the means around their 10% and 90% points. Its count includes its share of the bonds, so a formally empty shell has one too.", "Energies are from the Fermi level, and states are counted down to −12 eV, or −17 for Al 3p. A shell may have gaps between its marks, so its centre is a mean and needn't be a level. Weight in a distant band can pull a mark far out, and the centre too.", "Densities of states are of both spins, and are converged to about 5%, except beside narrow peaks and in dips. Those at the Fermi level are averaged over about 0.1 eV, so beside a steep edge they take in its tail.", "The rest of the states lies in shells that aren't named, such as most elements' outer s, or in no orbital, as between the atoms. Most metals' empty p shells aren't projected on, so their neighbours' counts and shares take in part of that weight.", "The remaining notes are on the crystal's structure and ground state.", "r²SCAN puts the magnetic metals Cr, Fe and Co too low in energy beside many of their compounds, so one that has been made can seem unstable, most of all where that element is among its competing phases.", "r²SCAN can give a metal moments that are too large, or that the real one lacks, and can choose the wrong order."], "caution": "The crystal's structure or ground state is in some doubt; see the notes after the results.", "values": {"filled_shells": {"Mn 3d": {"electrons_per_atom": 5.8, "centre_eV": -3.06, "lower_mark_eV": -4.7, "upper_mark_eV": -1.0}, "Co 3d": {"electrons_per_atom": 8.2, "centre_eV": -1.99, "lower_mark_eV": -3.6, "upper_mark_eV": -0.9}, "Al 3p": {"electrons_per_atom": 2.3, "centre_eV": -4.14, "lower_mark_eV": -8.3, "upper_mark_eV": -1.0}}, "states_at_the_fermi_level_per_eV_per_atom": 0.28, "mean_states_per_eV_per_atom_in_ranges_from_the_fermi_level": {"−1.5 to 0 eV": 0.54, "−0.3 to 0 eV": 0.32, "0 to 0.3 eV": 0.32, "0 to 1.5 eV": 0.47}, "shares_at_the_fermi_level_percent": {"Al 3p": 41, "Mn 3d": 24, "Co 3d": 20, "the rest": 15}, "states_at_the_fermi_level_per_eV_per_atom_of_its_element": {"Mn 3d": 0.47, "Co 3d": 0.4, "Al 3p": 0.16}}, "structure": {"cell": {"a": 4.019, "c": 6.384}, "sites": [["Mn", "1a", 0, 0, 0], ["Co", "1b", 0, 0, 0.5], ["Al", "1c", 0.5, 0.5, 0], ["Al", "4i", 0, 0.5, 0.295]], "relaxed_in": "r²SCAN", "starting_structure": "a calculated one from the Alexandria database"}, "ground_state": {"method": "r²SCAN", "program": "our DFT code", "energy_above_hull_meV_per_atom": 47, "magnetic_order": "ferromagnetic", "kind_of_order_is_decided_in_this_method": false}, "notes_on_the_results": {"notes": ["Within 1.5 eV of the Fermi level the density of states, per eV and atom and averaged over about 0.1 eV, is highest (0.96) at −1.35 eV. Within 1.5 eV of the Fermi level it is lowest (0.28) at the Fermi level.", "The remaining notes are on the crystal's structure and ground state.", "The magnetic order is undecided, since the lowest states are too close to rank with confidence."]}, "run_times": {"this_property": ["Our DFT code, r²SCAN single point with density of states (7 atoms, 486 k-points, 2,816-point k-mesh for the density of states, spin-polarised): 17 s on 16 vCPUs (AMD EPYC)."]}}